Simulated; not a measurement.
{"formula": "BS", "space_group": "P-3m1", "property": "dielectric response", "method": {"name": "r²SCAN perturbation theory for the field, and r²SCAN+rVV10 finite displacements for the vibrations, at 0 K", "program": "dft", "known_error": "In our tests against measurements, in r²SCAN, electronic permittivities of main-group and closed-shell compounds were typically 4% too high (65 crystals), and static ones under 20 were 4% off (85, mostly measured at room temperature)."}, "notes": ["The indices and the reflectance, at normal incidence, hold well below the gap and above the vibrations, and the polarisability is by Clausius and Mossotti's relation. A single permittivity is a mean over directions, and the single index and the reflectance follow from the mean electronic permittivity. The principal indices are listed lowest first, and the birefringence is their spread.", "Tensors have x along a and y in the plane of a and b, and a Born tensor is that of the atom at its site's listed position, with a row for each direction of the field.", "The listed frequencies are harmonic, at Γ and transverse, with each degenerate set given once. Stability away from Γ wasn't calculated.", "The remaining notes are on the crystal's structure and ground state.", "The gap in r²SCAN+rVV10 is typically 20 to 30% too narrow, by our tests."], "structure": {"cell": {"a": 3.051, "c": 6.908}, "sites": [["B", "2c", 0, 0, 0.1229], ["S", "2d", "1/3", "2/3", 0.2437]], "relaxed_in": "r²SCAN+rVV10", "starting_structure": "a calculated one from the Alexandria database"}, "values": {"static_permittivity": 6.28, "electronic_permittivity": 5.79, "ionic_permittivity": 0.49, "refractive_index": 2.41, "principal_refractive_indices": [1.964, 2.6, 2.6], "birefringence": 0.636, "reflectance_below_the_gap": 0.171, "electronic_polarisability_Å3_per_formula_unit": 4.09, "static_permittivity_tensor": [[7.48, 0, 0], [0, 7.48, 0], [0, 0, 3.87]], "electronic_permittivity_tensor": [[6.76, 0, 0], [0, 6.76, 0], [0, 0, 3.86]], "born_charges_e": [{"site": "B", "mean": 0.85, "tensor": [[1.18, 0, 0], [0, 1.18, 0], [0, 0, 0.18]]}, {"site": "S", "mean": -0.85, "tensor": [[-1.18, 0, 0], [0, -1.18, 0], [0, 0, -0.18]]}], "infrared_active_frequencies_cm-1": [652, 706], "permittivity_that_each_adds": [0.48, 0.0], "other_optical_frequencies_cm-1": [210, 321, 686, 1045], "highest_polar_longitudinal_frequency_cm-1": 707}, "measured": ["Measured on BS (rhombohedral, gamma-GaS type, R-3m): highest zone-centre phonon 1047 cm⁻¹ (powder, 300 K, Raman spectroscopy)."], "ground_state": {"method": "r²SCAN+rVV10", "program": "dft", "energy_above_hull_meV_per_atom": 0, "magnetic_order": "none"}, "notes_on_the_results": {"notes": ["Of the 0.49 that the ions add to the mean permittivity, 0.48 comes from the vibration at 652 cm⁻¹ (kinetic energy 75% B and 25% S). The polar vibrations' mean frequency, weighted by what each adds and taken over inverse squares, is 652 cm⁻¹.", "The lowest optical vibration's kinetic energy is 84% S and 16% B, and the highest one's 97% B.", "The structure's symmetry forbids piezoelectricity."]}, "run_times": {"this_property": ["r²SCAN+rVV10 finite-difference Γ-point phonons with their ground state (4 atoms, 243 k-points): 15 s on 4 vCPUs (Intel Xeon).", "r²SCAN DFPT permittivity and Born charges with their ground state (4 atoms, 243 k-points, further k-points of its own for the field's response): 14 s on 4 vCPUs (Intel Xeon).", "Together these used 1.9 vCPU-minutes."]}}